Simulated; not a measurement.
{"material": "amorphous SiO₂/largely crystalline HfO₂ with an oxide layer of 75% Mg and 25% Sc", "family": "dipole layers between amorphous silica and largely crystalline hafnia", "design": {"dopant": "Mg", "codopant": "Sc", "share": 25}, "added_cations_1e14_per_cm2": {"Mg": 5.44, "Sc": 1.81}, "method": "Learned potentials made this structure. NEP89 quenched the two films, and PET-MAD relaxed them, and then, with every mass set to 25 u, melted the middle of the stack at 5000 K, held it at 3200 K for 4.5 ps, cooled it to 1400 K in 9 ps and then to 100 K, and relaxed it. r²SCAN at 500 eV (PAW, Γ point, dipole correction) then relaxed it for up to 12 steps, towards 0.12 eV/Å. Atoms tagged 0 stayed where the potentials put them, and those tagged 2 moved as one body. The undoped stacks' and crystalline oxides' values were calculated beforehand in the DFT code, with the same PAW files. A threshold shift is the vacuum step of a blank, which is the same stack with a layer of HfO₂, less this stack's.", "check_against_measurements": "This method missed its check: for six elements, differences between mean shifts were 0.32 V off, where 0.25 was allowed and predicting no change gives 0.44. That supports a large change's direction, and not its size. The other quantities are unchecked. Measured with Sc alone, in other stacks: −0.05 V for a whole film of its oxide, with fixed charge taken out (Adachi et al., ECS Transactions 11(4), 157, 2007).", "limits": "There is no silicon channel, gate metal or fixed charge, and the layer was put at the interface by hand. The potentials have no explicit long-range electrostatics. PET-MAD's energies favour large dipoles more than r²SCAN's do, so it probably exaggerates differences between layers. The slab's free faces can set its gap. The melt's height is fixed by an assumed volume for each oxide, which the added thickness mostly repeats.", "note": "This is one small glass. Its step scatters from glass to glass by 0.6 to 1.2 V, depending on the layer, so only the mean of many is a prediction. A state's shares are as the DFT code divides it among the atoms, and another division would give other shares.", "zero_of_the_shifts": "The blank only adds HfO₂ to HfO₂, which should shift nothing, yet its vacuum step lies 0.26 ± 0.05 V from that of the stack with no layer, for an unknown cause. So the zero of these shifts is unsure by about that much, and those from the blank were mostly more negative than the measured ones.", "threshold_shift_of_all_cells_V": {"mean": -0.385, "standard_error": 0.079, "cells": 128, "mean_from_the_stack_with_no_layer": -0.121}, "r2SCAN": {"vacuum_step_hafnia_less_silica_eV": 0.279, "slab_gap_eV": 3.711, "highest_filled_state_shares": {"O": 0.94, "Si": 0.0, "Hf": 0.04, "Mg": 0.01, "Sc": 0.0}, "lowest_empty_state_shares": {"O": 0.66, "Si": 0.23, "Hf": 0.03, "Mg": 0.06, "Sc": 0.02}, "threshold_shift_V": -2.134, "largest_force_left_eV_per_angstrom": 0.096, "dopants": {"Mg": {"effective_coordination_number": 3.99, "oxygen_bond_angstrom": 1.993, "share_of_its_oxygens_on_Si": 0.33, "share_of_its_oxygens_on_Hf": 0.76}, "Sc": {"effective_coordination_number": 5.16, "oxygen_bond_angstrom": 2.074, "share_of_its_oxygens_on_Si": 0.56, "share_of_its_oxygens_on_Hf": 0.44}}, "Si_O_Si_bridges": 42, "oxygens_on_one_Si": 12, "O_O_bonds": 0}, "structure_from_the_learned_potentials": {"cell_angstrom": [10.5, 10.5, 28.0], "elements": "O O O O O O O O O O Si O O Si O Si O Si Si Si O O Si O Si Si O O O O O O O O O Si Si Si Si O O O O Si Si Si Si O O O O O O Si O Si Si Si O Si Si O O O Si O O O O O O O Hf O O Hf O O O Hf Hf O Hf O Hf Hf Hf Hf O Hf O O Hf O O O Hf Hf Hf O O O O O O O O O O O O Hf Hf O Hf Hf O O O Hf O O Hf O O O O O Hf O O O O O O Hf O O Hf O O O O Hf Mg O Sc O O O O Mg Sc O O O O Mg Mg Mg Mg", "tags": "00000010100110011001011100111000000101111111001101010010101110101011111111121122221111221121212211222221111222121122121111112121212212212211222211111111111111111", "positions_angstrom": [[5.554, 1.892, 6.133], [6.562, 4.452, 5.625], [10.26, 9.547, 7.57], [0.335, 1.472, 8.689], [4.855, 10.169, 7.497], [3.696, 0.195, 5.157], [7.931, 2.138, 11.839], [0.95, 10.071, 5.244], [1.764, 8.853, 12.338], [6.982, 8.707, 7.598], [5.445, 3.518, 6.427], [1.169, 4.09, 14.978], [4.589, 8.827, 12.47], [2.313, 3.588, 6.061], [0.058, 5.784, 7.836], [3.56, 7.071, 9.445], [10.268, 2.989, 12.893], [0.138, 5.9, 6.221], [1.889, 1.726, 8.293], [8.092, 7.543, 15.972], [4.656, 7.613, 8.402], [2.41, 6.595, 8.411], [1.218, 3.476, 13.481], [7.651, 3.555, 9.682], [2.177, 0.62, 5.617], [10.296, 10.442, 8.899], [6.165, 4.078, 11.824], [3.697, 0.445, 11.41], [5.628, 1.931, 10.426], [8.821, 9.131, 5.54], [3.919, 3.954, 5.969], [5.776, 3.847, 8.017], [0.394, 7.495, 5.872], [2.238, 0.575, 7.225], [6.264, 9.827, 5.357], [4.292, 9.447, 11.044], [7.304, 8.705, 5.985], [4.024, 1.841, 10.601], [1.095, 5.932, 9.059], [8.548, 1.432, 14.259], [8.933, 10.325, 9.798], [6.391, 5.815, 9.904], [3.159, 8.434, 10.289], [2.615, 4.583, 11.035], [7.601, 5.665, 6.067], [6.919, 4.729, 8.821], [8.91, 9.834, 11.396], [9.429, 6.832, 16.642], [7.612, 5.646, 7.69], [3.559, 5.87, 10.598], [9.173, 5.46, 5.62], [9.895, 8.517, 11.448], [2.057, 3.175, 7.608], [10.387, 9.056, 6.028], [0.973, 9.742, 9.821], [5.102, 0.3, 6.013], [6.628, 5.626, 11.527], [5.566, 8.991, 8.363], [1.422, 4.569, 9.89], [1.017, 8.58, 10.938], [6.832, 2.893, 10.953], [7.103, 7.134, 5.53], [5.884, 6.67, 12.425], [1.957, 2.213, 5.194], [9.163, 1.794, 12.812], [1.336, 4.87, 5.711], [5.498, 9.489, 9.93], [8.217, 5.604, 11.878], [3.482, 3.244, 11.179], [0.766, 6.973, 10.34], [3.1, 1.616, 9.316], [7.576, 9.43, 12.135], [5.26, 5.879, 15.992], [0.105, 10.007, 17.358], [3.054, 9.759, 14.676], [1.38, 7.398, 21.311], [3.064, 8.939, 17.338], [8.356, 2.068, 19.137], [8.379, 6.032, 22.787], [10.13, 4.733, 22.416], [4.882, 2.149, 21.314], [4.882, 6.03, 22.783], [10.07, 6.209, 18.67], [8.139, 10.036, 18.759], [9.92, 0.738, 18.76], [0.428, 5.982, 15.401], [6.628, 9.982, 22.413], [6.632, 4.736, 22.414], [9.857, 0.48, 12.148], [3.766, 2.698, 15.038], [6.628, 8.509, 21.021], [4.262, 1.122, 16.376], [1.379, 2.147, 21.315], [1.246, 7.296, 19.182], [1.378, 8.838, 22.836], [8.378, 0.78, 22.79], [6.618, 1.073, 18.557], [9.488, 0.258, 15.73], [10.128, 9.984, 22.414], [3.131, 3.259, 21.029], [10.13, 3.259, 21.028], [8.377, 8.839, 22.833], [4.883, 3.589, 22.84], [2.663, 2.926, 16.92], [0.537, 10.462, 14.723], [4.983, 7.664, 19.243], [3.85, 6.035, 17.311], [4.876, 0.78, 22.786], [10.13, 8.509, 21.024], [3.13, 8.51, 21.024], [2.229, 2.199, 13.622], [8.379, 7.397, 21.308], [3.16, 7.356, 18.49], [5.716, 9.893, 17.852], [4.879, 7.398, 21.309], [3.131, 4.733, 22.416], [1.156, 2.031, 18.991], [1.38, 6.028, 22.784], [6.131, 9.904, 14.783], [6.81, 8.431, 18.757], [8.454, 7.303, 19.198], [1.828, 4.649, 12.466], [4.626, 9.7, 16.044], [9.484, 4.335, 18.334], [8.381, 3.59, 22.84], [4.736, 7.671, 15.0], [10.127, 5.98, 20.828], [10.121, 6.193, 13.652], [8.38, 2.147, 21.316], [4.282, 4.609, 14.925], [1.379, 3.587, 22.843], [3.122, 0.731, 20.829], [8.557, 9.022, 15.57], [3.13, 5.982, 20.829], [10.125, 0.731, 20.83], [0.866, 3.368, 17.393], [4.879, 8.838, 22.837], [6.627, 0.732, 20.829], [8.141, 3.558, 17.005], [1.024, 5.39, 17.351], [1.377, 0.779, 22.788], [6.631, 5.981, 20.826], [6.632, 3.26, 21.026], [3.128, 9.985, 22.414], [1.889, 0.191, 13.337], [4.982, 1.993, 19.167], [6.365, 8.373, 13.444], [7.233, 1.693, 16.694], [8.988, 4.322, 15.44], [1.686, 7.453, 15.177], [6.533, 4.622, 16.889], [9.825, 6.588, 11.835], [3.134, 7.989, 13.82], [7.414, 6.792, 14.692], [6.818, 7.486, 16.996], [5.22, 2.161, 13.982], [9.909, 1.986, 16.927], [6.623, 1.271, 14.801], [1.54, 9.273, 16.073], [8.396, 5.287, 13.859], [3.351, 1.645, 18.216]]}, "structure_after_r2SCAN": {"cell_angstrom": [10.5, 10.5, 28.0], "elements": "O O O O O O O O O O Si O O Si O Si O Si Si Si O O Si O Si Si O O O O O O O O O Si Si Si Si O O O O Si Si Si Si O O O O O O Si O Si Si Si O Si Si O O O Si O O O O O O O Hf O O Hf O O O Hf Hf O Hf O Hf Hf Hf Hf O Hf O O Hf O O O Hf Hf Hf O O O O O O O O O O O O Hf Hf O Hf Hf O O O Hf O O Hf O O O O O Hf O O O O O O Hf O O Hf O O O O Hf Mg O Sc O O O O Mg Sc O O O O Mg Mg Mg Mg", "tags": "00000010100110011001011100111000000101111111001101010010101110101011111111121122221111221121212211222221111222121122121111112121212212212211222211111111111111111", "positions_angstrom": [[5.554, 1.892, 6.133], [6.562, 4.452, 5.625], [10.26, 9.547, 7.57], [0.335, 1.472, 8.689], [4.855, 10.169, 7.497], [3.696, 0.195, 5.157], [7.984, 2.228, 11.84], [0.95, 10.071, 5.244], [1.8, 8.92, 12.321], [6.982, 8.707, 7.598], [5.445, 3.518, 6.427], [1.284, 4.221, 14.956], [4.621, 8.858, 12.434], [2.313, 3.588, 6.061], [0.058, 5.784, 7.836], [3.545, 7.11, 9.432], [10.391, 3.06, 12.844], [0.138, 5.9, 6.221], [1.889, 1.726, 8.293], [8.214, 7.826, 15.934], [4.656, 7.613, 8.402], [2.386, 6.654, 8.398], [1.316, 3.573, 13.474], [7.663, 3.557, 9.662], [2.177, 0.62, 5.617], [10.296, 10.442, 8.899], [6.142, 4.103, 11.783], [3.703, 0.477, 11.403], [5.658, 1.933, 10.428], [8.821, 9.131, 5.54], [3.919, 3.954, 5.969], [5.776, 3.847, 8.017], [0.394, 7.495, 5.872], [2.238, 0.575, 7.225], [6.264, 9.827, 5.357], [4.298, 9.476, 11.023], [7.304, 8.705, 5.985], [4.049, 1.86, 10.576], [1.09, 5.974, 9.062], [8.67, 1.589, 14.243], [8.927, 10.345, 9.774], [6.428, 5.833, 9.906], [3.168, 8.476, 10.265], [2.655, 4.627, 11.008], [7.601, 5.665, 6.067], [6.919, 4.729, 8.821], [8.92, 9.911, 11.387], [9.551, 7.102, 16.58], [7.612, 5.646, 7.69], [3.596, 5.903, 10.554], [9.173, 5.46, 5.62], [9.897, 8.583, 11.454], [2.057, 3.175, 7.608], [10.387, 9.056, 6.028], [0.984, 9.758, 9.807], [5.102, 0.3, 6.013], [6.642, 5.646, 11.542], [5.566, 8.991, 8.363], [1.444, 4.615, 9.882], [1.012, 8.63, 10.958], [6.85, 2.919, 10.953], [7.103, 7.134, 5.53], [5.941, 6.697, 12.463], [1.957, 2.213, 5.194], [9.252, 1.894, 12.776], [1.336, 4.87, 5.711], [5.51, 9.513, 9.914], [8.234, 5.593, 11.889], [3.498, 3.273, 11.109], [0.754, 7.024, 10.328], [3.125, 1.606, 9.29], [7.58, 9.536, 12.115], [5.374, 6.016, 15.984], [0.31, 10.286, 17.354], [3.169, 9.85, 14.647], [1.529, 7.821, 21.235], [3.224, 8.924, 17.262], [8.486, 2.43, 19.034], [8.528, 6.455, 22.711], [10.279, 5.156, 22.34], [5.031, 2.572, 21.238], [5.031, 6.452, 22.707], [10.217, 6.544, 18.609], [8.286, 10.372, 18.71], [10.045, 1.039, 18.715], [0.473, 6.122, 15.346], [6.777, 10.404, 22.337], [6.781, 5.159, 22.338], [9.884, 0.563, 12.091], [3.87, 2.81, 15.034], [6.777, 8.932, 20.945], [4.198, 1.224, 16.389], [1.528, 2.57, 21.239], [1.38, 7.621, 19.116], [1.527, 9.261, 22.76], [8.526, 1.202, 22.714], [6.735, 1.385, 18.509], [9.698, 0.496, 15.718], [10.276, 10.406, 22.338], [3.28, 3.681, 20.954], [10.279, 3.682, 20.952], [8.526, 9.261, 22.757], [5.032, 4.012, 22.764], [2.855, 3.236, 16.922], [0.686, 10.631, 14.668], [5.112, 7.957, 19.166], [4.061, 6.054, 17.375], [5.025, 1.202, 22.71], [10.279, 8.931, 20.948], [3.278, 8.933, 20.948], [2.341, 2.31, 13.612], [8.528, 7.82, 21.233], [3.313, 7.392, 18.498], [5.845, 10.195, 17.823], [5.028, 7.82, 21.233], [3.28, 5.156, 22.34], [1.316, 2.37, 18.957], [1.529, 6.451, 22.708], [6.206, 10.009, 14.779], [6.936, 8.722, 18.688], [8.623, 7.678, 19.12], [1.928, 4.732, 12.453], [4.708, 9.827, 16.061], [9.678, 4.654, 18.299], [8.529, 4.013, 22.764], [4.83, 7.766, 14.97], [10.276, 6.403, 20.752], [10.231, 6.281, 13.559], [8.529, 2.569, 21.24], [4.468, 4.702, 14.916], [1.528, 4.01, 22.767], [3.271, 1.154, 20.753], [8.68, 9.32, 15.595], [3.279, 6.405, 20.754], [10.274, 1.154, 20.754], [1.048, 3.663, 17.337], [5.028, 9.26, 22.761], [6.776, 1.154, 20.754], [8.33, 3.794, 17.031], [1.216, 5.687, 17.304], [1.526, 1.201, 22.712], [6.78, 6.404, 20.75], [6.781, 3.683, 20.95], [3.277, 10.407, 22.338], [2.06, 0.292, 13.305], [5.129, 2.362, 19.09], [6.393, 8.475, 13.44], [7.326, 1.988, 16.643], [9.214, 4.578, 15.466], [1.731, 7.598, 15.115], [6.783, 4.915, 16.837], [9.797, 6.643, 11.776], [3.199, 8.068, 13.823], [7.604, 7.07, 14.625], [6.921, 7.77, 16.931], [5.306, 2.213, 13.987], [10.074, 2.248, 16.885], [6.756, 1.368, 14.794], [1.672, 9.395, 16.073], [8.475, 5.454, 13.886], [3.442, 1.936, 18.267]]}, "run_times": ["melt and quench of 2 cells with the learned potential PET-MAD, 64 runs (161 atoms): 1,972 to 5,791 s each on 4 vCPUs (AMD EPYC, Intel Xeon).", "r²SCAN relaxation, 128 runs (161 atoms): 85 to 767 s each on 16 vCPUs (AMD EPYC, Intel Xeon).", "HSE06 single point, 4 runs (161 atoms): 411 to 1,130 s each on 16 vCPUs (AMD EPYC, Intel Xeon)."]}